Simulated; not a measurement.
{"formula": "TlUCl4", "space_group": "C2/c", "property": "effective masses", "method": {"name": "r²SCAN+U without spin–orbit coupling or phonons, as the bare bands' conductivity masses, averaged over each edge's carriers at 300 K", "program": "The DFT code and BoltzTraP2 26.3.1", "known_error": "We have no test on magnets or on f bands, whose masses depend strongly on the functional and the U."}, "notes": ["A carrier's mass is the harmonic mean over directions.", "The distance to the next band is the least at one k-point, among the states within 0.1 eV of the edge.", "A density-of-states mass is that of one band with both spins which would hold as many carriers.", "The moments are held in their order, which a real crystal may have lost at 300 K. Another order, even of nearly the same energy, can halve or double a heavy mass.", "Values are capped at 50 mₑ. A heavier mass is only rough, and the interpolation's noise can make it far too light.", "These masses can depend strongly on the U, and with the same U two codes differed by a quarter in one of our tests. Real carriers in such a crystal may hop as small polarons, which are left out.", "In reality an actinide's 5f bands are much changed by spin–orbit coupling and by correlation, which are left out, so the figures for any edge that is made of them are only a rough guide.", "Coordinates of k are in the reciprocal axes of the conventional cell.", "The remaining notes are on the crystal's structure and ground state.", "The ground state's moments on uranium are the spins alone, without the orbital moments that spin–orbit coupling brings. The real moments on uranium, and their order, may be quite different, or they may vanish.", "The ground state's two gaps alone don't show whether spin–orbit coupling has inverted the bands.", "In our tests on UO₂, CeO₂ and CeF₃, the gap in r²SCAN+U was about 1 to 3 eV too narrow (against the measured gaps in Chen and Kaltsoyannis, J. Phys. Chem. C 126, 11426, 2022; Lukens et al., Chemical Science, 2023; and Itoh et al., Journal of Luminescence, 2009).", "r²SCAN+U can choose the wrong magnetic order, or give one to a crystal that really has none."], "caution": "Some of these results are doubtful; see the notes after them.", "structure": {"cell": {"a": 9.373, "b": 13.642, "c": 6.87, "beta": 122.33}, "sites": [["Tl", "4e", 0, 0.1387, 0.25], ["U", "4e", 0, 0.5033, 0.25], ["Cl", "8f", 0.0908, 0.3397, 0.5601], ["Cl", "8f", 0.2218, 0.0532, 0.7916]], "relaxed_in": "r²SCAN+U (U = 1 eV on uranium)", "starting_structure": "a calculated one from the Alexandria database"}, "values": {"electron_mass_mₑ": 0.33, "electron_masses_by_direction_mₑ": {"along c": 0.11, "normal to the bc plane": "over 50", "along b": "over 50"}, "electron_density_of_states_mass_mₑ": 3.0, "effective_density_of_conduction_states_at_300_K_per_cm3": 1.3e+20, "conduction_bottom_at": "zone-boundary point k = (0.5, 0.5, 0)", "distance_to_the_next_conduction_band_of_its_spin_eV": 1.3, "distance_to_the_conduction_bottom_of_the_other_spin_eV": 1.12, "hole_mass_mₑ": 0.5, "hole_masses_by_direction_mₑ": {"along c": 0.17, "along b": 17, "normal to the bc plane": 38}, "hole_density_of_states_mass_mₑ": 2.0, "effective_density_of_valence_states_at_300_K_per_cm3": 6.9e+19, "valence_top_at": "zone-boundary point k = (0, 1, 0)", "distance_to_the_next_valence_band_of_its_spin_eV": 0.07, "distance_to_the_valence_top_of_the_other_spin_eV": 1.97}, "ground_state": {"method": "r²SCAN+U", "program": "dft", "energy_above_hull_meV_per_atom": 99, "magnetic_order": "ferromagnetic", "kind_of_order_is_decided_in_this_method": false}, "notes_on_the_results": {"notes": ["The conduction band comes within 0.02 eV of its bottom at the zone-boundary point k = (0, 1, 0) too.", "Electrons, whose edge lies at the zone-boundary point k = (0.5, 0.5, 0): 0.11 mₑ along c, 660 normal to the bc plane and 1400 along b, with a harmonic mean of 0.33. Their band comes within 0.02 eV of that edge at the zone-boundary point k = (0, 1, 0), where the gap counts as direct. Their density-of-states mass, that of one band with both spins which would hold as many carriers as all their valleys do, is 2.98 mₑ. At the edge's own wavevector, the next band of its spin lies 1.41 eV higher. Among the states within 0.1 eV of the edge, that vertical distance falls to about 1.30 eV. The other spin's edge lies about 1.12 eV higher.", "HSE06 puts the conduction bottom near k = (0.51, 0, 0), so the electrons' masses may differ from these.", "HSE06 puts the valence top near k = (0.51, 0, 0), so the holes' masses may differ from these.", "The gap of these bands, 0.33 eV, is well under HSE06's, 0.84, so a light band's mass is probably too light.", "The remaining notes are on the crystal's structure and ground state.", "The magnetic order is undecided, since the lowest states are too close to rank with confidence."]}, "run_times": {"this_property": ["r²SCAN+U single point with band energies, 7 runs (12 atoms, 128 k-points, spin-polarised): from 44 s (bands at 264 k-points) to 3.4 min (bands at 320 k-points) on 16 vCPUs, summing to 9.9 min.", "BoltzTraP2, band interpolation and Boltzmann transport (12 atoms, 6 bands, 787 irreducible k-points): 28 s on 4 vCPUs (AMD EPYC).", "Together these used 2.7 vCPU-hours."]}}